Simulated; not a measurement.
{"formula": "Zr11Co4Al9", "space_group": "Cmmm", "property": "altermagnetism and spin splitting", "method": {"name": "r²SCAN", "program": "The DFT code and BoltzTraP2 26.3.1", "known_error": "Its classing of a given order agreed with a second analysis for all 137 antiferromagnets in our tests, and r²SCAN overstated the largest splitting by 40% in the one metal that we set against photoemission (Yang et al., arXiv:2405.12575)."}, "notes": ["The remaining notes are on the crystal's structure and ground state.", "r²SCAN puts the magnetic metals Cr, Fe and Co too low in energy beside many of their compounds, so one that has been made can seem unstable, most of all where that element is among its competing phases.", "r²SCAN can give a metal moments that are too large, or that the real one lacks, and can choose the wrong order."], "structure": {"cell": {"a": 13.315, "b": 20.121, "c": 3.227}, "sites": [["Zr", "2a", 0, 0, 0], ["Zr", "4g", 0.3131, 0, 0], ["Zr", "4i", 0, 0.1586, 0], ["Zr", "4i", 0, 0.3766, 0], ["Zr", "8p", 0.2369, 0.1738, 0], ["Co", "8q", 0.1558, 0.3977, 0.5], ["Al", "2c", 0.5, 0, 0.5], ["Al", "8q", 0.1024, 0.2663, 0.5], ["Al", "8q", 0.1483, 0.0702, 0.5]], "relaxed_in": "r²SCAN", "starting_structure": "a calculated one from the Alexandria database"}, "values": {"is_altermagnet": true, "largest_spin_moment_within_a_sphere_μB": 0.97, "wave_type": "d", "mean_splitting_in_the_top_1_eV_of_filled_states_eV": 0.029, "mean_splitting_in_the_bottom_1_eV_of_empty_states_eV": 0.031, "largest_splitting_in_those_filled_states_eV": 0.239, "largest_spin_polarisation_of_a_current_percent": 11, "is_clearly_below_other_sorts_of_order": false, "best_other_order_less_best_altermagnet_meV_per_magnetic_atom": 1.7}, "ground_state": {"method": "r²SCAN", "program": "dft", "energy_above_hull_meV_per_atom": 30, "magnetic_order": "antiferromagnetic"}, "notes_on_the_results": {"notes": ["In the calculated order, spins are parallel out to 3.23 Å, and opposed in all of the Co–Co pairs at 4.12 Å and in all at 4.15 Å. The real crystal's pattern can be another.", "It is an altermagnet, of d-wave type. No translation or inversion takes one spin's atoms to the other's, but a twofold rotation does. So the two spins' bands are split, with a sign that changes across two surfaces through Γ. Of the orders that were searched, the best that isn't an altermagnet lies within 4 meV per Co of it, which is too close to rank. The two oppose about the same shares of the near pairs of spins, so a list of orders by those shares may show them as one. An order that alternates from cell to cell is no altermagnet. For each of the 5 distinct ways to double the cell, the one that is most like this order was also run, with no atom moved from this order's own relaxed structure. The lowest of those, which alternates across the (110) planes, lies within 4 meV per Co of it, which is too close to rank. Of the others, 1 couldn't be compared, since it turned into an altermagnet as the electrons converged. The energy that is given for the best other order counts the lowest of the doubled cells too.", "The splittings leave out spin–orbit coupling, and are between each band and the same band of the other spin at its k-point. A mean splitting is over a mesh of 251 k-points that is skewed to keep off the planes where symmetry allows no splitting. The largest splitting found in the top 1 eV of the filled states is 0.24 eV, between −0.02 and +0.22 eV from the Fermi level, at the zone-boundary point k = (0.5, 0.5, 0). Bands are paired in order of energy, which understates a splitting where they cross. By BoltzTraP2, at 300 K and with one relaxation time for both spins, a current is polarised by up to 11%, one way roughly along [2 1 0] and the other way roughly along [2 −1 0]. Here k is in the reciprocal axes of the conventional cell.", "The remaining notes are on the crystal's structure and ground state.", "Against the structure on which the magnetic orders were first compared, the lowest one's relaxation shifts atoms by up to 0.04 Å."]}, "run_times": {"this_property": ["r²SCAN single point with band energies (24 atoms, 216 k-points, bands at 125 k-points, spin-polarised): 2.5 min on 16 vCPUs (Intel Xeon).", "BoltzTraP2, band interpolation and Boltzmann transport for one spin (24 atoms, 14 bands, 150 irreducible k-points): 2 s on 16 vCPUs (Intel Xeon).", "r²SCAN single point, 9 runs (spin-polarised): from 96 s (24 atoms, 144 k-points) to 5.1 min (48 atoms, 72 k-points) on 16 vCPUs (Intel Xeon), summing to 30 min.", "Together these used 8.7 vCPU-hours."]}}